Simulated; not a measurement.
{"formula": "Y2MoSiO8", "space_group": "I-4", "property": "piezoelectric response", "method": {"name": "r²SCAN, from the Berry phases and stresses of strained cells, the Born charges and the vibrations at Γ, at 0 K", "program": "dft", "known_error": "In our tests of r²SCAN on three crystals like wurtzite, d₃₃ was 2 to 20% from the measured one, and a soft crystal's coefficients, or those whose electrons' and atoms' parts largely cancel, can be much further off."}, "notes": ["The coefficients are the independent ones of one domain, in Voigt's notation, with x along a and y in the plane of a and b. e is for a held strain, and d for a free crystal. Both change sign in the inverted crystal.", "The remaining notes are on the crystal's structure and ground state.", "The gap in r²SCAN is typically 20 to 30% too narrow, by our tests."], "structure": {"cell": {"a": 5.032, "c": 11.001}, "sites": [["Y", "2a", 0, 0, 0], ["Y", "2c", 0, 0.5, 0.25], ["Mo", "2b", 0, 0, 0.5], ["Si", "2d", 0, 0.5, 0.75], ["O", "8g", 0.1493, 0.2674, 0.4195], ["O", "8g", 0.1564, 0.7283, 0.8323]], "relaxed_in": "r²SCAN", "starting_structure": "a guess, made by putting other elements into another crystal's structure, and relaxing or resizing it with learned potentials"}, "values": {"largest_longitudinal_e_C_per_m2": null, "largest_longitudinal_d_pC_per_N": null, "largest_shear_d_pC_per_N": null, "size_of_hydrostatic_d_pC_per_N": null, "largest_longitudinal_g_mV_m_per_N": null, "largest_thickness_coupling_k2_percent": null, "largest_shear_thickness_coupling_k2_percent": null, "largest_clamped_film_e31f_C_per_m2": null, "largest_harvesting_figure_GPa": null, "e_C_per_m2": null, "d_pC_per_N": null}, "ground_state": {"method": "r²SCAN", "program": "dft", "energy_above_hull_meV_per_atom": 0, "magnetic_order": "none"}, "notes_on_the_results": {"notes": ["No reliable coefficients were found. With the atoms free, the lowest eigenvalue of the elastic constants, which counts a shear's constant twice, is −37.3 GPa, and still −29.4 GPa with the vibrations and strains stiffened by their likely error, so in this method the structure is mechanically unstable. The lowest eigenvalue belongs to a strain in the proportions ε₁ = −0.6, ε₂ = 0.6, ε₆ = 1, with x along a and y in the plane of a and b. What the strained cells gave in r²SCAN follows. Those numbers are for a cell that is held in this shape, and don't count as results. Elastic constants, with the atoms free and no field: C₁₁ = 246, C₁₂ = 173, C₁₃ = 100, C₃₃ = 246, C₄₄ = 23.9, C₆₆ = 48.5 and C₁₆ = 61.0 GPa. Piezoelectric stress coefficients, with x along a and y in the plane of a and b: e₁₄ = −1.50, e₁₅ = 0.53, e₃₁ = 0.47 and e₃₆ = −1.65 C/m²."]}, "run_times": {"this_property": ["r²SCAN DFPT Γ-point phonons, permittivity and Born charges with their ground state (12 atoms, 128 k-points, further k-points of its own for the field's response): 22 s on 16 vCPUs (AMD EPYC).", "r²SCAN single point with Berry-phase polarisation, 5 runs (12 atoms, 5×5×5 k-mesh): 10 to 32 s each on 4 vCPUs (Intel Xeon), summing to 89 s.", "Together these used 12 vCPU-minutes."]}}